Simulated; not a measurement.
{"formula": "Sr2YInS5", "space_group": "Cmc2_1", "property": "surface energy and band edges", "of": {"face": "(0 2 1)", "terminations": ["half a plane of S, with S at 0.47 Å beneath it as cut", "half a plane of S, with S at 0.33 Å beneath it as cut"]}, "method": {"name": "r²SCAN on a slab", "program": "dft"}, "notes": ["The cut leaves half of one plane on each side, and a face that ends in a whole plane can have very different values.", "The cut breaks 11.3 Sr–S (3.04 to 3.47 Å), 3.2 In–S (2.86 Å) and 3.2 Y–S (2.83 Å) bonds per nm², for the two new faces together.", "The slab's two sides differ, so its energy and stress are their means, and any pair of numbers is in the order of the terminations.", "The slab is bare and stoichiometric. A learned potential (PET-OMat) chose its cut.", "The remaining notes are on the crystal's structure and ground state.", "The gap in r²SCAN is typically 20 to 30% too narrow, by our tests."], "caution": "Some of these results are doubtful; see the notes after them.", "structure": {"cell": {"a": 4.039, "b": 17.176, "c": 12.698}, "sites": [["Sr", "4a", 0, 0.1121, 0], ["Sr", "4a", 0, 0.1388, 0.3823], ["Y", "4a", 0, 0.2134, 0.6734], ["In", "4a", 0, 0.4722, 0.2364], ["S", "4a", 0, 0.052, 0.6291], ["S", "4a", 0, 0.2846, 0.0284], ["S", "4a", 0, 0.3162, 0.3161], ["S", "4a", 0, 0.3691, 0.6879], ["S", "4a", 0, 0.4918, 0.9191]], "relaxed_in": "r²SCAN", "starting_structure": "a calculated one from the Alexandria database", "slab": {"atoms": 54, "thickness_A": 21.3, "surface_cell": {"a": 4.04, "b": 15.46, "gamma": 82.5}}}, "values": {"mean_surface_energy_J_per_m2": null, "ionisation_energy_eV": null, "electron_affinity_eV": null}, "ground_state": {"method": "r²SCAN", "program": "dft", "energy_above_hull_meV_per_atom": 14, "magnetic_order": "none"}, "notes_on_the_results": {"notes": ["As cut, the slab has an electric field inside, from a polar cut or from charge that passes between its sides, and it wasn't relaxed. Another termination of this face needn't have one. Such a field tilts a slab's levels, and makes its energy depend on its thickness. So its figures are unreliable, and none is given as a value."], "on_the_method": {"known_error": "None applies, since it gives no value."}}, "run_times": {"this_property": ["The learned potential PET-OMat, first guess at the structure, which DFT may not use (18 atoms): 9 s on 4 vCPUs (Intel Xeon).", "The learned potential PET-OMat, screening and relaxations of candidate slabs, 5 runs (at most 128 atoms): from 36 s (1 face) to 5.8 min (14 faces) on 16 vCPUs, summing to 12 min.", "r²SCAN relaxation in a fixed cell, 6 runs (cell with vacuum): from 29 s (36 atoms, 8 k-points, 7 steps) to 2.2 min (162 atoms, 2 k-points, 6 steps) on 16 vCPUs (AMD EPYC), summing to 6.8 min.", "r²SCAN single point, 7 runs: from 18 s (18 atoms, 48 k-points) to 64 s (36 atoms, 10 k-points, cell with vacuum) on 4 vCPUs (AMD EPYC), summing to 3.3 min.", "r²SCAN single point, 21 runs: from 16 s (108 atoms, 1 k-point, cell with vacuum) to 6.2 min (90 atoms, 42 k-points, cell with vacuum) on 16 vCPUs (AMD EPYC), summing to 37 min.", "r²SCAN single point (180 atoms, 21 k-points, cell with vacuum): 13 min on 32 vCPUs (Intel Xeon).", "r²SCAN single point with band energies, 3 runs (cell with vacuum): from 66 s (54 atoms, 10 k-points, bands at 21 k-points) to 9.4 min (162 atoms, 4 k-points, bands at 12 k-points) on 16 vCPUs (AMD EPYC), summing to 17 min.", "r²SCAN single point with band energies, 2 runs (18 atoms, bands at 1 k-point): 16 s (20 k-points) and 19 s (24 k-points) on 4 vCPUs (AMD EPYC).", "HSE06 single point, 4 runs: from 21 s (18 atoms, 24 k-points) to 92 s (108 atoms, 1 k-point, cell with vacuum) on 16 vCPUs (AMD EPYC), summing to 3.8 min.", "Together these used 28 vCPU-hours.", "These runs were for 8 cuts of its faces together."]}}